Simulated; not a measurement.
{"property": "adsorption energy", "adsorbate": "CF2", "adsorbate_name": "difluorocarbene", "adsorbate_formula": "CF2", "surface": "Cu(100), with half a layer of Cl in fourfold hollows (c(2×2))", "definition": "The energy of the slab with one adsorbate, less those of the relaxed clean slab and the free adsorbate, so that a negative one means binding. It has no zero-point, thermal or spin–orbit term.", "method": "Plane-wave PAW DFT, with a dipole correction and Gaussian smearing of 0.2 eV, extrapolated to none. r²SCAN+rVV10 relaxed the slabs at a cutoff of 570 eV with a shifted 2×2 mesh, and their energies are single points with a shifted 4×4 mesh. rev-vdW-DF2 and vdW-DF2 each relaxed the lowest structure and its references again, with no search of its own (so a looser form may be lower in it) and with the slab scaled to its own lattice, at 510 eV (570 for vdW-DF2). The free adsorbate is in a box, at Γ with 0.01 eV of smearing. The DFT code's cutoffs are the middle of a smooth edge, and its single points have its search for lower electronic states. The slab's runs have no spin.", "slab": "The slab was cut from the bulk crystal, with 4 atomic layers. The lowest 2 are held at the bulk's places. Its cell has 64 Cu and 8 Cl, and one adsorbate on one side, which is 0.99 per nm².", "search": "The learned potential PET-MAD with D3 and another learned potential proposed poses from 208 starts and 24 further moves. DFT took a few steps in 10 trials, and went on to relax 4. The search was for the whole molecule, and didn't look for its reactions, whose products may lie much lower. Starts were put in contact, so a barrier may lie between the gas and a structure here.", "known_errors": "This sort of face wasn't checked against measurements. On others r²SCAN+rVV10 mostly bound small adsorbates too strongly, with mean errors of 23% for atoms, radicals and CO on bare metals, 31% for other molecules there and 41% on bare conducting compounds. Against the RPA on its own structures, on Cu, Ru, Mo and TiN, r²SCAN+rVV10 bound molecules more strongly by 0.42 eV on average (44%, in 38 cases), and atoms and radicals by 0.45 eV (12%, in 17). rev-vdW-DF2 did so by 21% and 13%. In 70 random cases, two searches that were at least as thorough as this one differed by over 0.05 eV in five (by up to 1.2 eV, or about 50%), and in a sixth only one of them found a minimum with the molecule whole. So a lower structure is missed in a few per cent or more. In 25 cases, 1.3 to 2 times the area moved the energy by 0.02 eV on average (1%), and 0.19 at most. On ten metallic faces two more held layers moved CO's and O's energies by 0.06 eV on average (2%), and by 0.13 at most.", "adsorption_energy_eV": {"r²SCAN+rVV10": -0.28, "rev-vdW-DF2": -0.29, "vdW-DF2": null}, "why_null": {"vdW-DF2": "The slab doesn't keep its form in that functional, where atoms of the clean one moved by up to 1.4 Å."}, "agreement": "The 2 functionals agree on the sign. They span 0.01 eV, or 4% of r²SCAN+rVV10's value.", "in_r²SCAN+rVV10": {"geometry": {"about": "A bond here is a distance within 0.4 Å of the sum of two covalent radii, or 0.3 Å with H.", "binding": "Its C is bonded to 1 Cl and 1 Cu of the surface. Within the slab 1 Cu–Cl bond opened.", "bonds_to_the_surface": {"adsorbate C (which had bonds to 2 F) to surface Cu (which had 2 Cl among its neighbours)": {"ang": [2.01], "bond_index_ICOBI": [0.37]}, "adsorbate C (which had bonds to 2 F) to surface Cl (which had bonds to 4 Cu)": {"ang": [1.93], "bond_index_ICOBI": [0.76]}}, "height_of_its_lowest_C_over_the_outermost_Cl_ang": 0.34, "its_most_changed_bonds_free_and_adsorbed_ang": {"C–F": [[1.305, 1.347], [1.305, 1.347]]}, "angles_free_and_adsorbed_deg": {"at its bonded C": [[104.5], [105.3]]}, "largest_move_in_the_slab_but_for_H_ang": {"Cl": 1.04}, "shortest_distance_to_its_periodic_images_ang": 8.68}, "parts_of_the_energy_eV": {"straining_the_slab": 1.22, "straining_the_adsorbate": 0.08, "joining_the_two_in_those_shapes": -1.58}, "rVV10's_term_within_the_whole_eV": -0.24, "bader_charges_e": {"net_on_the_adsorbate's_atoms": -0.19, "at_its_closest_bonds_before_and_after": {"surface Cu (which had 2 Cl among its neighbours)": [0.26, 0.22], "adsorbate C (which had bonds to 2 F)": [1.37, 1.17], "surface Cl (which had bonds to 4 Cu)": [-0.54, -0.31]}}, "dipole_of_the_free_adsorbate_debye": 0.68, "work_function_clean_and_covered_eV": [5.36, 5.51], "d_band_centre_of_the_clean_site_from_the_fermi_level_eV": {"Cu": -2.6}, "vibrations": {"about": "Harmonic and unscaled. The slab is fixed but for atoms bonded to the adsorbate (unless 6.5 or more times as heavy as their partner), so some modes are partly the slab's. The zero-point change is with all of it fixed. The adsorbed list has only modes with over 12% of their kinetic energy on the adsorbate. Modes against the surface are rough, and those under 100 cm⁻¹ aren't listed.", "free_per_cm": [1214, 1086, 669], "adsorbed_per_cm": [1062, 1011, 645, 583, 339, 320, 248, 195, 181, 144, 134, 132, 100], "change_of_zero_point_energy_on_adsorption_eV": 0.08}, "other_relaxed_structures": [{"binding": "Its C is bonded to 1 Cu of the surface. Within the slab 4 Cu–Cl bonds opened.", "closest_bonds": ["adsorbate C (which had bonds to 2 F) to surface Cu (which had 2 Cl among its neighbours), 1.95 Å"], "energy_from_the_same_zero_eV": -0.24}, {"binding": "No atom of it is within bonding distance of the surface, and it has no ordinary hydrogen bond.", "energy_from_the_same_zero_eV": -0.18}], "structure": {"about": "In Å, from the slab's nearest atom, with z along the outward normal.", "cell_ang": [[10.07, 0.0, 0.0], [0.0, 10.07, 0.0], [0.0, 0.0, 24.0]], "adsorbate": ["C -1.35 -1.36 -0.22", "F -2.37 -0.87 0.50", "F -0.85 -2.38 0.51"], "nearest_atoms_of_the_slab": ["Cl 0.00 0.00 0.00", "Cu -1.76 -1.78 -2.14", "Cl -3.38 -3.41 -0.61", "Cu -1.83 0.68 -2.32", "Cu 0.71 -1.86 -2.32", "Cl -3.06 1.91 -0.66", "Cl 1.92 -3.08 -0.66", "Cl -5.61 -0.61 -0.63", "Cl -0.58 -5.64 -0.63", "Cu 0.65 0.63 -2.24", "Cu -4.31 -1.89 -2.25", "Cu -1.87 -4.34 -2.25", "Cu -4.35 0.63 -2.28", "Cu 0.65 -4.37 -2.28"]}}, "as_the_other_functionals_relaxed_it": {"rev-vdW-DF2": {"lattice_longer_by_percent": 1.3, "bond_from_its_C_to_Cu_ang": 2.02}}, "orbital_levels_from_the_vacuum_eV": {"about": "An empty level within 1.2 eV of the vacuum is left out.", "r²SCAN+rVV10": {"free_adsorbate": {"highest_filled": -7.59, "lowest_empty": -3.33}}}, "runs_below": "They are those on the slab with its adsorbate, and any that ran out of memory. The references' had like inputs, and are left out with their warnings. The first steps were stopped after six on purpose, which the DFT code can call a failure.", "run_times": ["relaxations with a learned potential, and not DFT (75 atoms): 41 s on one shared H100.", "search for poses with the learned potential PET-MAD-S 1.6.0 and D3 (75 atoms): 733 s on 16 vCPUs (AMD EPYC).", "r²SCAN+rVV10 first steps from several poses in the DFT code, 3 runs (75 atoms): 330 to 679 s each on 8 vCPUs (AMD EPYC).", "r²SCAN+rVV10 relaxation (75 atoms): 224 s on 8 vCPUs (Intel Xeon).", "r²SCAN+rVV10 forces at displaced structures, for vibrations, in the DFT code (75 atoms): 3,058 s on 8 vCPUs (Intel Xeon).", "r²SCAN+rVV10 single point, 3 runs (75 atoms): 223 to 624 s each on 16 vCPUs (AMD EPYC, Intel Xeon).", "rev-vdW-DF2 relaxation (75 atoms): 192 s on 8 vCPUs (Intel Xeon).", "rev-vdW-DF2 single point (75 atoms): 75 s on 16 vCPUs (AMD EPYC).", "vdW-DF2 relaxation (75 atoms): 456 s on 8 vCPUs (AMD EPYC).", "vdW-DF2 single point (75 atoms): 90 s on 16 vCPUs (AMD EPYC)."]}